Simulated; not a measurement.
{"formula": "LaPuZn2Sb2O2", "space_group": "P4mm", "property": "Mössbauer parameters", "of": {"nucleus": "121Sb"}, "method": {"name": "r²SCAN", "program": "dft", "known_error": "In our tests its isomer shifts missed 16 measured ones by 0.5 mm/s on average, and its quadrupole couplings missed 83 measured ones of various elements, three of them Sb's, by 10% in the median."}, "notes": ["The parameters are for atoms at rest. Velocities are for the γ ray of 37.13 keV. The coupling is eQVzz, for the ground level's tabulated quadrupole moment Q of −543 mb (Stone, IAEA, INDC(NDS)-0833, 2021). A site's number counts its element's sites in the structure's order.", "The hyperfine field rests on the calculated magnetic order, leaves out its orbital and dipolar parts, and isn't given as a value. At Sb in Pd₂MnSb it was 15% too large (Phys. Rev. C 13, OSTI 7362589).", "The isomer shift is against InSb, from the density at the nucleus by a straight line that is fitted to the measured shifts of 16 sites. In our tests that line put InSb itself at +0.47 mm/s, and not at zero. How well it ranks similar crystals hasn't been tested.", "Spin–orbit coupling is left out, which can move the gradients at and beside Pu and Sb. In our tests it moved some heavy elements' by next to nothing, and Bi's in Bi₂Se₃ by over half.", "The gradients are those of the magnetic state, whose order, uneven filling of the orbitals or slight distortion can give a site a gradient or an asymmetry that the structure's symmetry forbids.", "The remaining notes are on the crystal's structure and ground state.", "A partly filled 5f shell has several states in r²SCAN, and a calculation can end in one that is up to 0.1 eV per atom above the lowest, with another gap and another ranking of the magnetic orders.", "r²SCAN puts the filled 5f levels of plutonium too high and the empty ones too low, so the real gap may be much wider than r²SCAN's.", "With spin–orbit coupling a gap in r²SCAN is usually too narrow, so it needn't be nearer the real one than the gap without.", "r²SCAN can choose the wrong magnetic order, or give one to a crystal that really has none."], "caution": "The crystal's structure or ground state is in some doubt; see the notes after the results.", "values": {"sites": {"Sb1": {"isomer_shift_mm_per_s": 0.63, "quadrupole_coupling_mm_per_s": -1.11, "Vzz_1e21_V_per_m2": 2.53, "asymmetry": 0.29, "Vzz_axis": "along c", "contact_hyperfine_field_T": null}, "Sb2": {"isomer_shift_mm_per_s": 0.97, "quadrupole_coupling_mm_per_s": -1.69, "Vzz_1e21_V_per_m2": 3.86, "asymmetry": 0, "Vzz_axis": "along c", "contact_hyperfine_field_T": null}}, "mean_isomer_shift_mm_per_s": 0.8}, "structure": {"cell": {"a": 4.19, "c": 9.558}, "sites": [["La", "1a", 0, 0, 0], ["Pu", "1b", 0.5, 0.5, 0.238], ["Zn", "2c", 0.5, 0, 0.6202], ["Sb", "1a", 0, 0, 0.4414], ["Sb", "1b", 0.5, 0.5, 0.802], ["O", "2c", 0.5, 0, 0.1261]], "relaxed_in": "r²SCAN", "starting_structure": "a calculated one from the Open Quantum Materials Database"}, "ground_state": {"method": "r²SCAN", "program": "dft", "energy_above_hull_meV_per_atom": 9, "magnetic_order": "antiferromagnetic"}, "notes_on_the_results": {"notes": ["At Sb1 the calculation gives a contact hyperfine field of zero.", "At Sb2 the calculation gives a contact hyperfine field of size 3.9 T.", "By Löwdin's projections, Sb1's valence shell holds 1.65 s and 4.29 p electrons, of which the p orbital along the axis of Vzz holds 1.43 electrons, and the two across it 1.43 each on average; Sb2's valence shell holds 1.69 s and 4.39 p electrons, of which the p orbital along the axis of Vzz holds 1.45 electrons, and the two across it 1.47 each on average. These counts move charge from anions to cations, so they compare only between sites with like neighbours, and to about 0.03 electron. In our tests an imbalance of under 0.2 electron followed the gradient poorly. In a few test crystals an s electron was worth about −19 mm/s of shift, and a p electron +1.", "The remaining notes are on the crystal's structure and ground state.", "The ground state's moments on plutonium are the spins alone, without the orbital moments that spin–orbit coupling brings. The real moments on plutonium, and their order, may be quite different, or they may vanish.", "In its magnetic order, a distortion strains the crystal by up to 0.2%, which is averaged out in the structure that is given."]}, "run_times": {"this_property": ["r²SCAN single point with electric field gradients (16 atoms, 128 k-points, spin-polarised): 63 s on 16 vCPUs (Intel Xeon).", "r²SCAN single point (16 atoms, 128 k-points, spin-polarised): 85 s on 16 vCPUs (Intel Xeon).", "Together these used 39 vCPU-minutes."]}}